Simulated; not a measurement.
{"property": "capture of carriers at a defect's level", "host": "hafnon, HfSiO₄", "formula": "HfSiO4", "space_group": "I4_1/amd", "defect": "Sc on a site of Hf", "symbol": "Sc_Hf", "level": "(+1/0)", "series": ["Capture at the levels of Sc_Hf in hafnon, HfSiO₄", "Capture at the (+1/0) level of Sc_Hf in hafnon, HfSiO₄, alone and with a neighbouring defect", "Capture at the (+1/0) level of defects on a site of Hf in hafnon, HfSiO₄", "Capture at the (+1/0) level of Sc on a cation's site, in several hosts"], "method": "Every value is calculated by DFT, and not measured, in our plane-wave PAW DFT code. Each is under its method's name: the screened hybrid HSE06; DD-r²SCAN, which is r²SCAN with a share of 1/ε∞ = 0.269 of unscreened exact exchange; the middle-range hybrid HISS; or plain r²SCAN, whose gap is too narrow. The cell has 180 sites, on r²SCAN's lattice, with one mean-value k-point and smooth cutoffs centred on 510 eV (HSE06 and HISS) and 540 eV (DD-r²SCAN and r²SCAN). Each charge's start came from a search of many sites, shapes and spins in r²SCAN and HSE06. HSE06 relaxed those starts. To find two states that a downhill path joins, one charge's structure is then given the other charge and relaxed. Each method relaxed both states at those spins, and followed each along the line through the minima, with closed shells kept unpolarised. Lower electronic states were searched for at both minima's structures, and not at the other points. The points take a looser SCF tolerance than the default, which moved a test's energy by under 0.2 meV. Where the carrier leaves its orbital on the defect, the difference of the two curves is extended as a straight line. Levels have Kumagai and Oba's correction (Phys. Rev. B 89, 195205), and count from that method's own band edges. The ions beyond the cell are added, as a second vibration that a point charge displaces, to the relaxation energies, Huang–Rhys factors, light, barriers and cross-sections. Cross-sections follow Alkauskas, Yan and Van de Walle (Phys. Rev. B 90, 075202), on each method's anharmonic curves. All take HSE06's electron–phonon coupling with the bands within 26 meV of the edge, uncorrected for the cell's charge, and a point charge's Sommerfeld factor at HSE06's harmonic mean mass. That analysis is by our own code. There is no spin–orbit coupling, dispersion term, vibrational entropy or narrowing of the gap by vibrations.", "lab_check": {"result": "This kind missed most of the marks that were set before it was compared with measurements. Only its levels passed. The figures are HSE06's, mostly for Si, Ge and GaN, and no gate oxide or silicon nitride was checked.", "levels": "Passed in HSE06 and DD-r²SCAN, and missed in the other two. 55 of 57 were found, and missed by 0.13 eV on average (10% of the gap), and by up to 0.67. DD-r²SCAN's missed by 0.13, HISS's by 0.18 and r²SCAN's by 0.28. Differences within a host missed by 0.14 eV, which is 90% of their mean size, though those over 0.2 eV had the right sign in 93% of pairs. The only three in oxides (Ga₂O₃ and ZnO) were all about 0.4 eV too shallow (34 to 71% of their depth). HSE06's gaps of GaN and AlN are 8% too narrow, and the other hybrids' 5 to 16% too wide. Oxides' gaps may be further off.", "relaxation_energies": "Missed. 20 were too large by 0.17 eV on average (53% of the measured mean), as an offset and not a factor, and the other hybrids' were larger still. In GaN about 0.07 eV of that comes from how the measured ones are defined. Changes within a host were good to 28%, and those over 0.1 eV had the right sign in 96% of pairs. Ten phonon energies were 37% too low, largely as they leave out the ions beyond the cell.", "light": "Missed. All 16 energies were too low, by 0.45 eV on average (17%; DD-r²SCAN's missed by 12% and HISS's by 11%) and by up to 1.3 in ZnO, though changes over 0.2 eV within a host all had the right sign. Ten widths in GaN were within 11% on average, but their order was unreliable.", "cross_sections": "Missed badly. 30 of 44 got a value. The 16 that release under three times their relaxation energy were off by a median factor of 10, and by up to 10⁵. The other 14 were off by a median factor of about 6,000, and by up to 10¹⁰ or more, nearly all too low, as were all 7 at attractive centres.", "barriers": "Missed. The cross-sections' own had a value for only 11, which missed by 0.02 eV on average, or as much as their size. Of the 16 classical barriers on the curves, 8 were under 0.1 eV, and the rest were 0.12 to 2.3 eV. So a high barrier or a small cross-section here doesn't show that the real capture is slow."}, "known_error": "A random sample, of 69 levels of 25 defects, was repeated in HSE06 in a cell about twice as large, at one k-point. In gaps over 2 eV the levels moved by 0.3% of the gap on average, the relaxation energies by 1.5% of their mean and the barriers by 5% of theirs. In narrower gaps those were 1.3%, 7% and 27%, the last mostly in a few cases. Cross-sections typically moved under twofold, but at worst by over 10⁵ (in Ge). By the later, fuller set of those repeats, about one in nine distances between the minima, and one in seven Huang–Rhys factors, moved by 10% or more. Searching 26 crossings in all coordinates changed their barriers by about 20% of their mean, and lowered 5 by over 0.1 eV. In a small cell, VASP's HSE06 repeated 172 sums of the two relaxation energies to 0.3% of their mean in the wider gaps, and to 0.5% in the narrower. In one more it ended in another electronic state, and was 55% higher. A barrier that rests on an extended curve is rough. Searching 47 defects again, with three times the random moves, found a state that was over 0.1 eV lower at 5 of their 154 stable charges (3%), all in oxides.", "definitions": "Q is the mass-weighted distance along the straight line from the higher charge's minimum (x = 0) to the lower's (x = 1). A charge's relaxation energy is its energy at the other's structure above its own minimum. Its phonon energy is from the cell's curvature along Q about that minimum, and its Huang–Rhys factor counts the phonons in its relaxation. A barrier on the curves is the least classical energy at which the two states meet, with the carrier at its band's edge. Tunnelling or a crossing off the line can make a real activation energy far lower, and a repulsive centre's field adds to it. Marcus's is (released − λ)²/4λ, for the mean relaxation energy λ, where the two are within twofold. A capture is inverted if it releases more than the final charge's relaxation energy. Light's energies are vertical ones, between the level and that band's edge. They're given where they lie in the gap and both charges keep the carrier on the defect, and don't show that it glows. A width is at half height, for a Gaussian. It takes one vibration along the line for all those in the cell, and so is narrower than they would give wherever soft and stiff ones both take part. A cross-section is for direct capture by many phonons alone, into one final structure, and is the coefficient over √(3kT/m), with the density-of-states mass. It leaves out capture through excited or hydrogen-like states, other vibrations, Auger capture and light, so a real one can be far larger. The carrier is taken to be in its band, though many oxides trap holes by themselves. A host's atom between the sites, with an empty site beside it, has sometimes just swung aside by about 1 Å, with its bonds whole. A small v is a vacancy.", "notes_with_values_in_HSE06_unless_they_name_another_method": ["Some of these results are doubtful; see the notes after them."], "band_gap_eV": {"HSE06": 7.24, "DD-r²SCAN": 8.59, "HISS": 8.21, "r²SCAN": 5.99}, "level_above_valence_band_eV": {"HSE06": 0.13, "DD-r²SCAN": 0.88, "HISS": 0.66}, "distance_between_the_minima_u½Å": {"HSE06": 2.44, "DD-r²SCAN": 2.65, "HISS": 2.71}, "longest_move_of_an_atom_Å": {"HSE06": 0.15, "DD-r²SCAN": 0.17, "HISS": 0.17}, "part_of_each_relaxation_energy_from_ions_beyond_the_cell_eV": 0.31, "states": [{"charge": 1, "net_spin_μB": 2, "structure_in_HSE06": "One Sc lies on an 8-fold site of Hf, with 8 O at 2.05 to 2.78 Å.", "relaxation_is_a_rough_one_from_an_extended_curve_in": "HSE06, DD-r²SCAN and HISS", "relaxation_energy_eV": {"HSE06": 0.91, "DD-r²SCAN": 1.21, "HISS": 1.36}, "phonon_energy_meV": {"HSE06": 31, "DD-r²SCAN": 34, "HISS": 35}, "Huang_Rhys_factor": {"HSE06": 23.0, "DD-r²SCAN": 30.0, "HISS": 33.0}}, {"charge": 0, "net_spin_μB": 1, "structure_in_HSE06": "One Sc lies on an 8-fold site of Hf, with 8 O at 2.07 to 2.71 Å.", "relaxation_energy_eV": {"HSE06": 1.21, "DD-r²SCAN": 1.46, "HISS": 1.55}, "phonon_energy_meV": {"HSE06": 39, "DD-r²SCAN": 40, "HISS": 40}, "Huang_Rhys_factor": {"HSE06": 26.0, "DD-r²SCAN": 32.0, "HISS": 34.0}}], "electron_capture": {"reaction": "Sc_Hf(+1) + e⁻ → Sc_Hf(0)", "centre": "attractive", "energy_released_eV": {"HSE06": 7.11, "DD-r²SCAN": 7.7, "HISS": 7.55}, "barrier_rests_on_an_extended_curve_in": "HSE06, DD-r²SCAN and HISS", "barrier_on_the_curves_eV": {"HSE06": "over 2.5", "DD-r²SCAN": "over 2.5", "HISS": "over 2.5"}, "Marcus's_barrier_eV": {"HSE06": "over 2.5", "DD-r²SCAN": "over 2.5", "HISS": "over 2.5"}, "emitted_light_eV": {"HSE06": 5.9, "DD-r²SCAN": 6.24, "HISS": 6.0}, "its_width_at_0_K_eV": {"HSE06": 0.53, "DD-r²SCAN": 0.57, "HISS": 0.6}, "doubts_on_the_cross_section": "In HSE06 the capture releases over three times its relaxation energy, where one vibration gives far too little, and other routes usually take over. An attractive centre often captures much faster through its hydrogen-like states.", "direct_multiphonon_cross_section_at_300_K_cm²": {"HSE06": "under 1e-24", "DD-r²SCAN": "under 1e-24", "HISS": "under 1e-24"}, "in_HSE06": {"coupling_eV_per_u½Å": 0.011, "coupling_taken_at": "Sc_Hf(+1)", "Sommerfeld_factor_at_300_K": 23.0}}, "hole_capture": {"reaction": "Sc_Hf(0) + h⁺ → Sc_Hf(+1)", "centre": "neutral", "energy_released_eV": {"HSE06": 0.13, "DD-r²SCAN": 0.88, "HISS": 0.66}, "barrier_rests_on_an_extended_curve_in": "HSE06 and DD-r²SCAN", "barrier_on_the_curves_eV": {"DD-r²SCAN": 0.03}, "Marcus's_barrier_eV": {"HSE06": 0.2, "DD-r²SCAN": 0.04, "HISS": 0.11}, "absorbed_light_that_frees_the_carrier_eV": {"HSE06": 1.34, "DD-r²SCAN": 2.34, "HISS": 2.21}, "doubts_on_the_cross_section": "A value over 1.2e-14 cm² passes what s-wave scattering allows at 300 K, so it only shows that the capture is very fast.", "direct_multiphonon_cross_section_at_300_K_cm²": {"HSE06": 1.3e-16, "DD-r²SCAN": 6.1e-14, "HISS": 3.6e-15}, "its_range_among_the_hybrids_in_decades": 2.7, "in_HSE06": {"coupling_eV_per_u½Å": 0.07, "coupling_taken_at": "Sc_Hf(+1)", "Sommerfeld_factor_at_300_K": 1.0, "coefficient_at_300_K_cm³_per_s": 7.8e-10, "cross_section_cm²": {"150 K": 6.8e-18, "450 K": 5.3e-16}, "its_activation_energy_near_300_K_eV": 0.1}}, "agreement_between_methods": {"the_level_lies": {"in the gap's lower half": "HSE06, DD-r²SCAN and HISS"}, "the_lower_barrier_on_the_curves_is": {"the hole's": "HSE06, DD-r²SCAN and HISS"}, "the_electron's_capture_is": {"inverted": "HSE06, DD-r²SCAN and HISS"}, "the_hole's_capture_is": {"not inverted": "HSE06, DD-r²SCAN and HISS"}, "range_of_λ_among_the_hybrids_as_percent_of_its_mean": 31}, "atoms_in_HSE06": {"orbital_that_takes_the_carrier": "By Löwdin's projections at x = 0.5 and one k-point, which can make like atoms differ, it has 50% on O6 (mostly p), 6% on O10 (mostly p) and 6% on O9 (mostly p), and 7% on the half of the atoms that is furthest from the defect.", "bonds_and_near_distances_that_change_most_Å_from_+1_to_0": ["Hf1–O6 2.408 → 2.221", "O6–Sc1 2.288 → 2.132", "O9–Hf2 2.360 → 2.254", "O1–Sc1 2.050 → 2.143", "Si1–O6 1.704 → 1.614", "O3–Sc1 2.125 → 2.210"], "columns": "atom | place at x = 0, in Å from the defect's middle | move to x = 1, in Å | moments at x = 0 and 1, in μB | Bader charges likewise", "nearest_atoms": ["Sc1 | 0.00 0.00 0.00 | -0.14 0.00 -0.03 | 0.01 0.01 | 2.23 2.24", "O1 | 1.97 0.10 -0.57 | -0.04 0.00 -0.01 | 0.01 0.01 | -1.54 -1.54", "O2 | -0.14 -2.04 0.25 | 0.01 -0.01 0.00 | 0.01 0.00 | -1.53 -1.54", "O3 | 1.11 0.05 1.81 | -0.01 0.00 -0.01 | 0.00 0.00 | -1.53 -1.54", "O4 | -0.13 2.14 0.17 | 0.01 0.01 0.01 | 0.03 0.02 | -1.53 -1.54", "O5 | -1.35 0.06 1.77 | 0.00 0.00 0.03 | 0.00 0.00 | -1.55 -1.54", "O6 | -2.19 0.10 -0.66 | -0.02 -0.03 0.10 | 0.73 0.00 | -0.97 -1.55", "O7 | -0.14 -1.04 -2.04 | 0.03 -0.04 -0.03 | 0.09 0.06 | -1.52 -1.53", "O8 | -0.30 1.44 -2.35 | 0.04 -0.03 0.02 | 0.60 0.62 | -1.08 -1.07", "Hf1 | -3.44 0.05 1.40 | 0.04 0.01 -0.08 | 0.00 0.00 | 2.85 2.85", "Si1 | -3.53 0.08 -1.71 | 0.13 -0.01 0.07 | 0.02 0.00 | 3.30 3.30", "O9 | -3.36 2.09 0.85 | -0.06 0.06 0.07 | 0.05 0.00 | -1.51 -1.54", "O10 | -3.42 -1.15 -2.72 | 0.01 0.01 -0.02 | 0.05 0.00 | -1.52 -1.54", "O11 | -1.30 3.27 -3.56 | 0.01 0.01 0.01 | 0.22 0.18 | -1.39 -1.42", "Hf2 | -3.41 3.37 2.83 | -0.01 -0.01 -0.01 | 0.00 0.00 | 2.85 2.85"]}, "curves_in_HSE06": {"columns": "x | Q in u½Å | the cell's energy in eV above its own minimum, of Sc_Hf(+1) | of Sc_Hf(0). Brackets mark a point that the curve leaves out, as one charge's electrons are changing their state there or before it, and a dash one that wasn't obtained.", "points": ["-1.88 | -4.57 | 2.580 | –", "-1.37 | -3.34 | 1.395 | –", "-0.90 | -2.20 | 0.603 | –", "-0.48 | -1.16 | 0.166 | (1.533)", "0.00 | 0.00 | 0.000 | 0.909", "0.25 | 0.61 | 0.040 | 0.557", "0.50 | 1.22 | 0.140 | 0.257", "0.75 | 1.83 | (0.227) | 0.066", "1.00 | 2.44 | (0.252) | 0.000", "1.37 | 3.33 | (0.402) | 0.151", "1.73 | 4.21 | (0.843) | 0.614", "2.08 | 5.07 | – | 1.415", "2.44 | 5.96 | – | 2.617"]}, "host_crystal": {"primitive_cell_Å": ["3.2906 3.2906 2.9854", "-3.2906 -3.2906 2.9854", "3.2906 -3.2906 -2.9854"], "supercell_matrix": [[3, 1, 1], [-1, 0, 2], [-2, -3, -2]], "nearest_image_Å": 13.7, "means_over_directions_in_r²SCAN": {"optical_permittivity": 3.72, "static_permittivity": 11.6, "mean_longitudinal_optical_phonon_meV": 95}, "masses_of_one_band_and_valley_in_HSE06": {"electron": {"density_of_states": 6.1, "harmonic_mean": 2.6}, "hole": {"density_of_states": 3.6, "harmonic_mean": 2.3}}}, "notes_on_the_results": {"notes_with_values_in_HSE06_unless_they_name_another_method": ["The search for starts, in HSE06 or r²SCAN, met a state well under its own lowest Sc_Hf(+1), at this charge or another, in which the host had rearranged further or another defect had formed. That state wasn't taken as a start.", "The search for starts, in HSE06 or r²SCAN, met a state well under its own lowest Sc_Hf(0), at this charge or another, in which the host had rearranged further or another defect had formed. That state wasn't taken as a start.", "In HSE06, DD-r²SCAN and HISS a second electron changes its orbital between the two states, so a real capture probably passes through an excited state.", "In r²SCAN a carrier spread over the cell on relaxing, so there are no values."]}, "run_times": ["HSE06 relaxation and search for lower electronic states in our DFT code, 3 runs (180 atoms): 41 to 58 s each on one H100.", "HSE06 in our DFT code: both charges' relaxations, the points of both curves, and the searches for lower electronic states (180 atoms): 359 s on one H100.", "HSE06 relaxation of the perfect supercell, and band edges in the primitive cell, in our DFT code (180 atoms): 23 s on one H200.", "HSE06 electron–phonon couplings with the band edges in our DFT code (180 atoms): 210 s on one H100.", "DD-r²SCAN in our DFT code: both charges' relaxations, the points of both curves, and the searches for lower electronic states (180 atoms): 554 s on one H100.", "DD-r²SCAN relaxation of the perfect supercell, and band edges in the primitive cell, in our DFT code (180 atoms): 21 s on one H200.", "HISS in our DFT code: both charges' relaxations, the points of both curves, and the searches for lower electronic states (180 atoms): 528 s on one H100.", "HISS relaxation of the perfect supercell, and band edges in the primitive cell, in our DFT code (180 atoms): 57 s on one H200.", "r²SCAN in our DFT code: both charges' relaxations, the points of both curves, and the searches for lower electronic states (180 atoms): 1,806 s on 32 vCPUs (AMD EPYC 9755).", "r²SCAN relaxation of the perfect supercell, and band edges in the primitive cell, in our DFT code (180 atoms): 29 s on 32 vCPUs (AMD EPYC)."]}